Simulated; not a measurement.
{"formula": "Ti2Pd6Au", "space_group": "C2/m", "property": "electric field gradients and quadrupole couplings", "method": {"name": "r²SCAN", "program": "our DFT code", "known_error": "These runs use's own PAW data, which differ from the ground state's."}, "notes": ["The gradients are for atoms at rest. Vzz is the tensor's principal value of largest size. A coupling is the size of eQVzz/h, for the isotope's tabulated quadrupole moment Q (Stone, IAEA, INDC(NDS)-0833, 2021). A site's number counts its element's sites in the structure's order.", "Spin–orbit coupling is left out, which can move the gradients at and beside Au. In our tests it moved some heavy elements' by next to nothing, and Bi's in Bi₂Se₃ by over half."], "caution": "Some of these results are doubtful; see the notes after them.", "values": {"sites": {"Ti": {"Vzz_1e21_V_per_m2": -1.28, "asymmetry": 0.64, "isotope": "49Ti", "quadrupole_coupling_size_MHz": 7.62, "highest_NQR_line_MHz": 1.56}, "Pd1": {"Vzz_1e21_V_per_m2": -3.44, "asymmetry": 0.84, "isotope": "105Pd", "quadrupole_coupling_size_MHz": 54.9, "highest_NQR_line_MHz": 14.9}, "Pd2": {"Vzz_1e21_V_per_m2": 5.41, "asymmetry": 0.17, "isotope": "105Pd", "quadrupole_coupling_size_MHz": 86.3, "highest_NQR_line_MHz": 25.8}, "Pd3": {"Vzz_1e21_V_per_m2": 6.19, "asymmetry": 1.0, "isotope": "105Pd", "quadrupole_coupling_size_MHz": 98.8, "highest_NQR_line_MHz": 26.2}, "Au": {"Vzz_1e21_V_per_m2": -22.2, "asymmetry": 0.32, "Vzz_axis": "at 39° to its shortest bond (to Pd)", "isotope": "197Au", "quadrupole_coupling_size_MHz": 294, "highest_NQR_line_MHz": 150}}}, "structure": {"cell": {"a": 8.85, "b": 3.903, "c": 8.321, "beta": 108.44}, "sites": [["Ti", "4i", 0.3228, 0, 0.7641], ["Pd", "4i", 0.0023, 0, 0.3309], ["Pd", "4i", 0.3329, 0, 0.1113], ["Pd", "4i", 0.3331, 0, 0.4443], ["Au", "2a", 0, 0, 0]], "relaxed_in": "r²SCAN", "starting_structure": "a calculated one from the Alexandria database"}, "ground_state": {"method": "r²SCAN", "program": "our DFT code", "energy_above_hull_meV_per_atom": 56, "magnetic_order": "none"}, "notes_on_the_results": {"notes": ["By Löwdin's projections in our DFT code, Au's d orbitals hold 9.64 electrons, and dxy + dx²−y² − (dxz + dyz)/2 − dz² is −0.03, with z along the axis of Vzz. These counts move charge from anions to cations, so they compare only between sites with like neighbours, and to about 0.03 electron. A positive imbalance makes Vzz more positive, but uneven p orbitals, which aren't counted, often outweigh it.", "The gradient at Pd1, Pd2 and Pd3 is what is left of large parts that cancel. In our repeats of gradients over 0.3 × 10²¹ V/m² that passed our other checks, our DFT code's and VASP's sizes differed by over a quarter at 3 of 36 sites of Pd.", "The gradient at Au is less sure than the known error says. Those of linear gold(I) were 11 to 38% too small, and those of square-planar gold(III) up to 1.9 mm/s off, most of all where the measured one is near zero.", "At Ti, Pd1, Pd2 and Pd3, a coarser mesh of k-points may change the gradient by up to a quarter, or by 0.04 × 10²¹ V/m² where it is small.", "Where the asymmetry is near 1, Vzz's sign and axis say little."]}, "run_times": {"this_property": ["Our DFT code, r²SCAN single point with electric field gradients (9 atoms, 3,072 k-points): 1.7 min on 16 vCPUs (Intel Xeon).", "Our DFT code, r²SCAN single point with electric field gradients on a coarser k-mesh as a check (9 atoms, 1,512 k-points): 2.5 min on 4 vCPUs (Intel Xeon).", "Our DFT code, r²SCAN single point (9 atoms, 675 k-points): 22 s on 16 vCPUs (Intel Xeon).", "Together these used 43 vCPU-minutes."]}}